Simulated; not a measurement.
{"formula": "Ag5Te2Se2", "space_group": "C2/m", "property": "relaxed structure and formation energy", "method": {"name": "r²SCAN+rVV10", "program": "dft"}, "notes": ["A learned potential took the relaxation's first steps, and DFT finished it. No distortion of lower symmetry was looked for, except any that an order of spins or orbitals brings, so the crystal may be unstable against one.", "The values with spin–orbit coupling rest on a further run, with no atom moved. All the others leave it out.", "The hull is built from a list of measured and predicted phases of these elements, in the same method. Most of those were relaxed by a learned potential and then loosely by DFT, which in a few left the potential's cell as it was.", "In our tests the cohesive energies of 22 transition metals missed by 0.4 eV per atom on average, and a compound carries its elements' errors in proportion.", "The states at the Fermi level are averaged over about 0.1 eV.", "A label such as Ag1 counts that element's sites, in the structure's order.", "The formation energy is relative to fcc Ag, trigonal Te and trigonal Se.", "Our list of phases has no other structure of this formula, so none was compared."], "values": {"formation_energy_eV_per_atom": -0.004, "energy_above_hull_meV_per_atom": 93, "cohesive_energy_eV_per_atom": 2.92, "band_gap_eV": 0.0, "states_at_fermi_level_per_eV_per_atom": 0.32, "unenhanced_sommerfeld_coefficient_mJ_per_K2_per_mol_of_atoms": 0.76, "density_g_per_cm3": 7.34, "volume_Å3_per_atom": 23.94, "magnetic_order": "none", "formation_energy_with_spin_orbit_eV_per_atom": -0.002, "band_gap_with_spin_orbit_eV": 0.0, "states_at_fermi_level_with_spin_orbit_per_eV_per_atom": 0.3, "dimensions_of_bonding": 3, "is_polar": false, "nearest_neighbours_Å": {"Ag–Se": 2.61, "Te–Te": 2.75}, "neighbours": {"Ag1": "2 Se at 2.87 Å, 4 Te at 2.93 Å and 2 Ag at 3.27 Å [AgSe₂Te₄ octahedron, angles 78 to 102°]", "Ag2": "2 Se at 2.61 and 2.97 Å, 4 Ag (1 at 2.88, 2 at 3.03 and 1 at 3.27 Å) and 2 Te at 2.92 Å", "Ag3": "3 Se (2 at 2.64 and 1 at 2.84 Å), 5 Ag (2 at 2.86, 1 at 2.88 and 2 at 3.03 Å) and 1 Te at 3.01 Å", "Te": "1 Te at 2.75 Å and 5 Ag (2 at 2.92, 2 at 2.93 and 1 at 3.01 Å)", "Se": "6 Ag at 2.61 to 2.97 Å"}, "lowest_mixture_of_other_formulas": [{"formula": "Ag2Se", "space_group": "P2_12_12_1", "share_of_atoms": 0.667, "formation_energy_eV_per_atom": -0.125, "structure_is_from": "the Materials Project"}, {"formula": "Ag2Te", "space_group": "P2_1/c", "share_of_atoms": 0.167, "formation_energy_eV_per_atom": -0.081, "structure_is_from": "the Materials Project"}, {"formula": "Te", "share_of_atoms": 0.167}], "energy_above_that_mixture_meV_per_atom": 93}, "structure": {"cell": {"a": 17.057, "b": 4.545, "c": 5.579, "beta": 94.9}, "sites": [["Ag", "2a", 0, 0, 0], ["Ag", "4i", 0.1526, 0, 0.6819], ["Ag", "4i", 0.2995, 0, 0.9774], ["Te", "4i", 0.4535, 0, 0.286], ["Se", "4i", 0.1589, 0, 0.2159]], "relaxed_in": "r²SCAN+rVV10", "before_relaxation": {"source": "a calculated one from the Alexandria database", "space_group": "C2/m", "cell": {"a": 17.474, "b": 4.656, "c": 5.586, "beta": 94.4}, "sites": [["Ag", "2a", 0, 0, 0], ["Ag", "4i", 0.147, 0, 0.6787], ["Ag", "4i", 0.2983, 0, 0.9697], ["Te", "4i", 0.4535, 0, 0.285], ["Se", "4i", 0.1565, 0, 0.2067]]}}, "notes_on_the_results": {"notes": ["Through its 4 Te and 2 Se, Ag1 shares faces with 2 Ag, edges with 6 Ag, and corners with 8 Ag (Ag–Se/Te–Ag 107 to 147°). Through its 2 Te and 2 Se, Ag2 shares a face with 1 Ag, edges with 2 Ag, and corners with 11 Ag (Ag–Se/Te–Ag 59 to 176°). Through its 1 Te and 3 Se, Ag3 shares edges with 6 Ag, and corners with 7 Ag (Ag–Se–Ag 59 to 127°).", "No lower state came from starting with parallel spins."], "on_the_method": {"known_error": "On compounds with a large volume per atom in our tests, it missed measured formation enthalpies by 0.06 eV per atom and volumes by 1.7% on average. Its competing phases and elements may have used any of our builds. Put on one zero, their energies agreed within 0.13 meV per atom in nine of ten, but about one magnetic run in fifty ended in another state."}}, "run_times": {"relaxation_and_ground_state": ["The learned potential PET-MAD, first guess at the structure, which DFT may not use (9 atoms): 11 s on 4 vCPUs (Intel Xeon).", "r²SCAN+rVV10 single point, 2 runs (9 atoms): 10 s (160 k-points, light settings) and 11 s (48 k-points, spin-polarised) on 4 vCPUs (AMD EPYC).", "r²SCAN+rVV10 single point, 3 runs (9 atoms): from 7 s (160 k-points, spin-polarised, light settings) to 12 s (392 k-points) on 16 vCPUs (AMD EPYC), summing to 28 s.", "r²SCAN+rVV10 relaxation (9 atoms, 196 k-points, 6 steps): 16 s on 16 vCPUs (AMD EPYC).", "r²SCAN+rVV10 single point with band energies (9 atoms, 216 k-points, bands at 282 k-points): 17 s on 16 vCPUs (AMD EPYC).", "r²SCAN+rVV10 single point with density of states (9 atoms, 100 k-points, 800-point k-mesh for the density of states): 16 s on 16 vCPUs (AMD EPYC).", "r²SCAN+rVV10+SOC single point with density of states (9 atoms, 100 k-points, 800-point k-mesh for the density of states): 48 s on 16 vCPUs (AMD EPYC).", "Together these used 35 vCPU-minutes."]}}